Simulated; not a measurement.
{"step": "CHC(CH)N* → CHCCH* + N*", "covered_by": "Si*, 18 in the cell, or 16.1 a nm²", "face": "CoSi₂(111)", "about": "Part of a network of reactions for the thermal atomic layer deposition of CoSi2 on itself. The slab was cut from the crystal at rev-vdW-DF2's lattice (a = 5.349 Å), and is 10.7 Å thick, with its lowest 50% of atoms held and Si outermost. In rev-vdW-DF2 it had the lowest surface energy of 18 endings of 9 low-index faces that aren't polar, each in its smallest cell, at chemical potentials midway between those of the film's equilibria with its two neighbouring solids. In rev-vdW-DF2's tests of this slab with Cl, CO and an adatom, a finer k-mesh than the energies' moved an energy of adsorption by up to 0.02 eV (1.6%), a wider cell (where the site was the same) by 0.01 eV (1.2%), and more held layers by 0.09 eV (7.5%), where the percentages are of those energies' mean size.", "method": "Plane-wave PAW DFT in our DFT code. rev-vdW-DF2 made the structures and vibrations, from starts that learned potentials proposed, and r²SCAN+rVV10, optB88-vdW and RPBE are single points on those structures. optB88-vdW is close kin to rev-vdW-DF2, so their agreement shows little. RPBE has no dispersion, so it binds large fragments too weakly, to the slab and to each other. A star marks what is adsorbed. Energies are electronic, with no zero-point energy unless they say so. PET-MAD ran with D3 dispersion. The slab is Co36Si72, with its lowest 54 atoms held, in a cell of 1.12 nm² by 30 Å, with a dipole correction. Its k-mesh is 2×2 shifted for structures and 3×3 shifted for energies, which are extrapolated from a Gaussian smearing of 0.2 eV. Each energy had a search for lower electronic states. rev-vdW-DF2's also tested for a magnet, and the other methods have spin only where it found one. In a bond or a structure the slab's atoms are marked (s) and the layer's (l), and z is from the slab's highest atom under the layer alone. Atoms count as bonded within 1.22 times the sum of their covalent radii plus 0.1 Å, and hollows of different stacking aren't told apart. Wavenumbers are with the slab held still, so by the reduced mass the stretch of a bond to one of its atoms is too low, by up to about half where that atom is much the lighter. The layer is held still too, so the stretch of a heavy atom's bond to one of its light atoms can be several times too low. The layer serves as the surface. Its atoms stay near their places in the lowest arrangement found in which all touch the slab, and none of the slab's moves by over about 1.8 Å. Each energy is taken against that layer alone. Whatever the equation names is added to the whole layer. Whether such a layer would form, or last at a process's temperature, isn't tested here. Each reactant and product is at its lowest found, in a cell of its own with the whole layer.", "the_layer_alone_in_rev-vdW-DF2": {"copies_by_their_bonds": {"Si to 1 Si": 9, "Si to 1 Co and 3 Si": 9}, "contacts_of_bonding_length_between_copies": {"Si–Si": 27}}, "search": "The learned potential PET-MAD began 18 scans and 40 guesses with the bonds half made, and refined the lowest. DFT tried 3 of its lowest paths, and a lower one may exist. Moves between sites are taken to be faster than the step.", "known_errors": ["Against 15 barriers of small molecules on Ru, Rh, Ir and NiAl, derived from measurements (three are those of functionals that match molecular beams, one of them RPBE), the mean absolute error was 0.41 eV (46% of the mean size) in rev-vdW-DF2, 0.50 (55%) in r²SCAN+rVV10, 0.35 (39%) in optB88-vdW and 0.16 (18%) in RPBE. On average rev-vdW-DF2 put the 7 from the gas 0.56 eV (77%) too low, the 5 splittings on the surface 0.29 eV (31%) too low and the 3 recombinations 0.28 eV (22%) too high. In rev-vdW-DF2, 29 differences between them of over 0.2 eV (0.87 on average) were 58% off, and 86% had the right sign. So rev-vdW-DF2 missed our pass mark (0.2 eV and 25%, with differences under 50% off and 85% right in sign). RPBE met it. Trends between faces are barely tested. No measured case had a halogen, a precursor or a large ligand, or was on Mo or a silicide.", "That check is of clean faces. Among spectators only two values were checked, water's binding among O on Ru and CO's barrier to burning among O on Rh (with 0.44 of a layer, against the measured 0.5), and the mean absolute error was 0.18 eV (20% of the mean size) in rev-vdW-DF2, 0.33 (37%) in r²SCAN+rVV10, 0.18 (21%) in optB88-vdW and 0.27 (30%) in RPBE. These are too few for a pass.", "A lower arrangement may exist. A fragment that is no step's reactant has seldom had such a start.", "Of 161 random states and tops on covered faces, a search twice as long from another seed found one lower by over 0.1 eV for 29 (18%), by 1.12 eV at most, and only a higher one for 25. It found one for 1 of the 2 that had none.", "In 14 random cases with no spin in the narrower cells, VASP's r²SCAN+rVV10 gave the saddles' heights over their two ends within 0.008 eV of this program's on average (1.0% of their mean size), and 0.04 eV at worst."], "outcome": "The top is a saddle that was converged on DFT's forces, with a negative curvature along its mode. DFT relaxations from its two sides gave the structures before and after it. Those could stop at 0.05 eV/Å, so either may be a shelf and no true minimum.", "top_above_the_reactants_eV": {"covered": {"rev-vdW-DF2": 0.93, "r²SCAN+rVV10": 1.01, "optB88-vdW": 0.9, "RPBE": 0.98, "range": "0.11 eV, 12% of their mean size (0.11 eV without RPBE)"}, "clean": {"rev-vdW-DF2": 1.75, "r²SCAN+rVV10": 1.79, "optB88-vdW": 1.62, "RPBE": 1.82}}, "top_above_the_products_eV": {"covered": {"rev-vdW-DF2": 1.24, "r²SCAN+rVV10": 1.3, "optB88-vdW": 1.34, "RPBE": 1.26, "range": "0.10 eV, 8% of their mean size (0.10 eV without RPBE)"}, "clean": {"rev-vdW-DF2": 0.64, "r²SCAN+rVV10": 0.81, "optB88-vdW": 0.6, "RPBE": 0.65}}, "reaction_energy_eV": {"covered": {"rev-vdW-DF2": -0.31, "r²SCAN+rVV10": -0.29, "optB88-vdW": -0.43, "RPBE": -0.28, "range": "0.15 eV, 46% of their mean size (0.14 eV without RPBE)", "signs": "agree"}, "clean": {"rev-vdW-DF2": 1.11, "r²SCAN+rVV10": 0.98, "optB88-vdW": 1.02, "RPBE": 1.17}}, "rise_of_the_top_from_the_clean_face_eV": {"rev-vdW-DF2": 0.55, "r²SCAN+rVV10": 0.72, "optB88-vdW": 0.52, "RPBE": 0.51, "range": "0.21 eV, 37% of their mean size (0.20 eV without RPBE)", "signs": "agree"}, "rates": {"about": "By transition-state theory, at kT/h over the highest in free energy of the top and the two sides, with no tunnelling, diffusion or count of equivalent paths. Where two fragments meet, a constant is per site, and is to be multiplied by both coverages. The adsorbate's atoms vibrate harmonically on a rigid slab, with imaginary modes and those under 50 cm⁻¹ raised to that, which understates the entropy of what is loosely bound. They leave out the layer's own vibrations and the entropy of its arrangements.", "°C": [200, 300, 400], "forward": {"rev-vdW-DF2_zero_point_change_to_the_top_eV": -0.07, "rev-vdW-DF2_prefactor_over_the_top_at_300_°C_per_s": "1.1e+13", "log10_rate_constant_per_s": {"rev-vdW-DF2": [3.8, 5.5, 6.7], "r²SCAN+rVV10": [2.9, 4.8, 6.1], "optB88-vdW": [4.1, 5.7, 6.9], "RPBE": [3.2, 5.0, 6.3], "range": [1.2, 0.9, 0.8], "range_without_RPBE": [1.2, 0.9, 0.8]}}, "backward": {"rev-vdW-DF2_zero_point_change_to_the_top_eV": -0.02, "rev-vdW-DF2_prefactor_over_the_top_at_300_°C_per_s": "5.5e+12", "log10_rate_constant_per_s": {"rev-vdW-DF2": [-0.3, 2.0, 3.6], "r²SCAN+rVV10": [-1.0, 1.5, 3.1], "optB88-vdW": [-1.3, 1.2, 2.9], "RPBE": [-0.5, 1.9, 3.5], "range": [1.0, 0.8, 0.7], "range_without_RPBE": [1.0, 0.8, 0.7]}}}, "in_rev-vdW-DF2": {"apart": {"CHC(CH)N*": "C to 1 Si (×3); N to 2 Si", "CHCCH*": "C to 1 Si (×2)", "N*": "N to 4 Si"}, "along_the_path": {"before": {"eV_against_the_top_on_the_structures_mesh": -0.96, "parting_C3–N6_Å": 1.43, "bonded": "C to 1 Si (×3); N to 2 Si"}, "top": {"eV_against_the_top_on_the_structures_mesh": 0.0, "parting_C3–N6_Å": 1.89, "bonded": "C to 1 Si (×3); N to 3 Si"}, "after": {"eV_against_the_top_on_the_structures_mesh": -1.78, "parting_C3–N6_Å": 3.04, "bonded": "C to 1 Si (×2); N to 3 Si"}}, "at_the_top": {"bonds_to_the_slab_Å": {"C1–Si(l)": [1.83], "C3–Si(l)": [2.34], "C4–Si(l)": [1.84], "N6–Si(l)": [1.7, 1.74], "N6–Si(s)": [2.35]}, "own_bonds_Å": {"C1–H2": 1.09, "C1–C3": 1.35, "C3–C4": 1.37, "C4–H5": 1.09}, "bader_charge_e": -3.27, "bader_charges_e": {"C1": -0.7, "H2": 0.08, "C3": -0.1, "C4": -0.75, "H5": 0.08, "N6": -1.88}, "work_function_eV": {"the_layer_alone": 5.13, "with_it": 4.86}, "wavenumbers_cm-1": "608i 134 225 262 285 348 471 565 624 659 702 954 1014 1032 1117 1587 3052 3124", "structure_Å": "C1 0.00 0.00 4.41; H2 -0.26 0.37 5.40; C3 -0.34 -1.22 3.91; C4 -0.71 -2.52 4.04; H5 -0.33 -3.13 4.87; N6 0.01 -0.87 2.08; Si(l) 0.45 0.67 2.76; Si(l) -1.47 -3.27 2.54; Si(s) 0.52 -0.01 -0.04; Si(l) 0.53 -2.35 1.41"}}, "notes_on_the_results": {"doubts": ["N* moves an atom of the slab or the layer by 0.86 Å, so it doesn't simply lie on the face as that was cut.", "N* on the clean face moves an atom of the slab by 0.81 Å, so it doesn't simply lie on the face as that was cut.", "The clean face's top moves an atom of the slab by 0.79 Å, so it doesn't simply lie on the face as that was cut."]}, "run_times": ["a search for a fragment's layers with the learned potential PET-MAD (134 atoms): 4,875 s on 16 vCPUs (AMD EPYC).", "anneals by molecular dynamics, and relaxations with a learned potential, and not DFT (126 atoms): 145 s on one shared H100.", "relaxations with a learned potential, and not DFT (126 atoms): 2 s on one shared H100.", "rev-vdW-DF2 relaxation of a slab in our DFT code, 3 runs (126 atoms): 55 to 94 s each on 16 vCPUs (AMD EPYC, Intel Xeon).", "rev-vdW-DF2 single point on a slab in our DFT code, with a search for lower electronic states, 4 runs (126 to 132 atoms): 33 to 921 s each on 16 vCPUs (AMD EPYC, Intel Xeon).", "a search for a fragment's poses with the learned potential PET-MAD (132 atoms): 770 s on 16 vCPUs (Intel Xeon).", "a search for a step's saddles with the learned potential PET-MAD (132 atoms): 786 s on 16 vCPUs (AMD EPYC).", "rev-vdW-DF2 search for a saddle and its ends in our DFT code, with the learned potential PET-MAD choosing the steps (132 atoms): 1,447 s on 16 vCPUs (AMD EPYC).", "r²SCAN+rVV10 single point on a slab in our DFT code, with a search for lower electronic states, 2 runs (126 to 132 atoms): 220 to 230 s each on 16 vCPUs (AMD EPYC).", "optB88-vdW single point on a slab in our DFT code, with a search for lower electronic states, 2 runs (126 to 132 atoms): 61 to 64 s each on 16 vCPUs (AMD EPYC).", "RPBE single point on a slab in our DFT code, with a search for lower electronic states, 2 runs (126 to 132 atoms): 60 to 71 s each on 16 vCPUs (AMD EPYC, Intel Xeon).", "rev-vdW-DF2 force constants of an adsorbate by finite differences in our DFT code (132 atoms): 616 s on 16 vCPUs (AMD EPYC)."]}